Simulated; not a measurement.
{"formula": "MgScMoO4", "space_group": "Imma", "property": "lattice thermal conductivity", "of": {"temperature_K": 600}, "method": {"name": "the phonons' Boltzmann equation with three-phonon, four-phonon and isotope scattering but none by spins, and wave-like tunnelling between branches, on forces from r²SCAN+U", "program": "The DFT code, phono3py 4.13 and FourPhonon 1.3, with our own scripts for the force constants", "known_error": "In our test of r²SCAN near 300 K on 44 crystals that are bonded in three dimensions, it lay typically 13% above single crystals' measured values and 50% above polycrystals', and one in ten was off by a factor of 2. None of those was a metal or a magnet, or held hydrogen."}, "notes": ["The conductivity is a mean over directions, for the perfect lattice as it is at 0 K, whether or not that survives to this temperature.", "The force constants were fitted to the forces in 50 randomly displaced supercells, with Born charges found by perturbation theory with PBEsol+U, on the crystal as relaxed in that, with a U of 4.38 eV on Mo.", "The forces are those of the antiferromagnetic state that was calculated, at 0 K. Heat that the spins carry is left out, and so is their scattering of phonons. That scattering would lower the lattice's part, above all where the spins are disordered. In our test at 300 K, MnF₂, MnO and MnTe, and NiO and Fe₂O₃ with a U, came out at 0.7 to 1.4 times their measured conductivities, but Cr₂O₃ at 3.4 times.", "The strongest bonds set the cubic forces' share, which says little of a loosely held atom.", "The carriers' medians are weighted by the heat that each mode carries, and that of the free path needn't be the product of the other two. These medians follow whichever modes still carry the heat, so more scattering can raise them.", "Branches are counted from the lowest at each wavevector.", "The phonons' mesh has 630 wavevectors, and a listed mode's share of the heat is that of all its equivalent wavevectors together. The modes nearest Γ also stand for the longer waves that the mesh misses, so their shares, and those of the lowest frequencies, depend on the mesh.", "Tunnelling between branches is in the conductivity, and is left out of the shares of the heat and of the medians.", "The crystal is taken as perfectly ordered, and any mixing of its elements on one kind of site, as in a solid solution, would usually lower the conductivity, and greatly if their masses differ widely.", "An element's sites are numbered in the order in which the structure lists them.", "The heat capacity and the diffusivity too are the vibrations' alone.", "Wavevectors q are in the reciprocal axes of the conventional cell.", "The remaining notes are on the crystal's structure and ground state.", "The gap in r²SCAN+U may be too narrow, but a U on Mo or W can also open a gap in a crystal that is really a metal.", "r²SCAN+U can choose the wrong magnetic order, or give one to a crystal that really has none."], "caution": "The crystal's structure or ground state is in some doubt; see the notes after the results.", "values": {"conductivity_W_per_m_K": 14, "conductivity_by_axis_W_per_m_K": {"a": 14, "b": 13, "c": 14}, "isotopically_pure_conductivity_W_per_m_K": 14, "conductivity_in_100_nm_grains_W_per_m_K": 7.6, "conductivity_by_axis_within_one_100_nm_grain_W_per_m_K": {"a": 7.8, "b": 7.4, "c": 7.5}, "frequency_below_which_heat_is_carried_in_100_nm_grains_cm-1": {"50%": 97, "90%": 260}, "percent_of_heat_by_the_lowest_three_branches_in_100_nm_grains": 75, "lattice_thermal_diffusivity_mm2_per_s": 4.2, "isochoric_heat_capacity_MJ_per_m3_K": 3.21, "heat_carriers": {"median_free_path_nm": 83, "median_speed_km_per_s": 3.7, "median_lifetime_ps": 19, "percent_of_heat_capacity_that_carries_half_the_heat": 0.63}, "frequency_below_which_heat_is_carried_cm-1": {"50%": 72, "90%": 171}, "percent_of_heat_by_frequency_cm-1": {"0 to 50": 28, "50 to 100": 43, "100 to 150": 16, "150 to 200": 5, "200 to 250": 2, "250 to 300": 1, "over 300": 5}, "percent_of_heat_by_branch": {"1": 28, "2": 37, "3": 21, "4": 1, "5": 1, "6": 1, "7 to 42": 10}, "modes_that_carry_the_most_heat": [{"branch": 2, "at": "q = (0, 1/9, 0)", "equivalent_wavevectors": 2, "frequency_cm-1": 24, "speed_km_per_s": 3.9, "lifetime_ps": 230, "percent_of_heat": 3.1}, {"branch": 1, "at": "q = (0, 0, 1/5)", "equivalent_wavevectors": 2, "frequency_cm-1": 29, "speed_km_per_s": 3.9, "lifetime_ps": 150, "percent_of_heat": 2.7}, {"branch": 2, "at": "q = (1/7, 1/9, 0)", "equivalent_wavevectors": 4, "frequency_cm-1": 39, "speed_km_per_s": 4.0, "lifetime_ps": 81, "percent_of_heat": 2.4}, {"branch": 3, "at": "q = (1/7, 0, 0)", "equivalent_wavevectors": 2, "frequency_cm-1": 59, "speed_km_per_s": 7.4, "lifetime_ps": 36, "percent_of_heat": 2.4}, {"branch": 3, "at": "q = (1/7, 1/9, 1/5)", "equivalent_wavevectors": 8, "frequency_cm-1": 90, "speed_km_per_s": 6.8, "lifetime_ps": 14, "percent_of_heat": 2.3}, {"branch": 3, "at": "q = (1/7, 0, 1/5)", "equivalent_wavevectors": 4, "frequency_cm-1": 82, "speed_km_per_s": 7.3, "lifetime_ps": 22, "percent_of_heat": 2.3}, {"branch": 2, "at": "q = (1/7, 0, 0)", "equivalent_wavevectors": 2, "frequency_cm-1": 31, "speed_km_per_s": 4.1, "lifetime_ps": 110, "percent_of_heat": 2.2}, {"branch": 2, "at": "q = (0, 0, 1/5)", "equivalent_wavevectors": 2, "frequency_cm-1": 31, "speed_km_per_s": 4.1, "lifetime_ps": 100, "percent_of_heat": 2.1}], "heat_capacity_weighted_anharmonic_linewidth_percent_of_frequency": 1.7, "cubic_forces_at_classical_thermal_displacements_percent_of_harmonic": 23, "four_phonon_percent_of_heat_carrying_phonons_scattering": 7, "tunnelling_percent_of_conductivity": 4}, "structure": {"cell": {"a": 6.264, "b": 6.068, "c": 8.817}, "sites": [["Mg", "4e", 0, 0.25, 0.625], ["Sc", "4c", 0.25, 0.25, 0.25], ["Mo", "4a", 0, 0, 0], ["O", "8h", 0, 0.0165, 0.2424], ["O", "8i", 0.2418, 0.25, 0.0098]], "relaxed_in": "r²SCAN+U (U = 2.7 eV on Mo)", "starting_structure": "a calculated one from the Alexandria database"}, "ground_state": {"method": "r²SCAN+U", "program": "dft", "energy_above_hull_meV_per_atom": 13, "magnetic_order": "antiferromagnetic"}, "notes_on_the_results": {"notes": ["The conductivity would be 8% higher without four-phonon scattering, and unchanged in the relaxation-time approximation.", "Our own correction for the longest sound waves, which phono3py's mesh samples poorly, gives 14% of the conductivity.", "The grains' walls are taken to scatter every phonon. The conductivity in grains includes 0.55 W/(m K) of tunnelling, which was calculated again with the walls' scattering added to the modes' widths. The values by axis within one grain include tunnelling.", "Tunnelling isn't calculated again for the mean values without four-phonon scattering and with one isotope of each element, but is held at 0.54 W/(m K).", "By the fitted force constants, the lowest optical mode at Γ is 147 cm⁻¹, with 66% of its kinetic energy on Mo, 19% on Sc and 15% on O (13% on O1); and the lowest mode of the waves that double the cell, at q = (1/2, 0, 1/2), is 92 cm⁻¹, moving the atoms mostly along b, with 62% of its kinetic energy on Mo, 24% on O (17% on O2) and 11% on Sc. A mode can be low because its atoms are heavy, so these shares needn't show which atom is held most loosely.", "A separate calculation of its harmonic spectrum, by frozen waves, found no imaginary mode at its own wavevectors.", "The remaining notes are on the crystal's structure and ground state.", "A U works against bonds between atoms of Mo or W, and favours moments in their place. In this crystal, atoms of Mo or W have moments, and their polyhedra share edges or faces. Not all such neighbours really bond. But if these do, their moments, their couplings and the gap may be false, and a form with shorter bonds may be more stable. An oxide may also seem much more stable than it is: of 36 with such moments, the U lowered the energy above the hull in 28, and by over 100 meV per atom in 11."]}, "run_times": {"this_property": ["Drawing of randomly displaced supercells: 3 s on 4 vCPUs (Intel Xeon).", "r²SCAN+U single point, 54 runs (spin-polarised): from 19 s (112 atoms, 2 k-points) to 76 s (140 atoms, 4 k-points) on 16 vCPUs (AMD EPYC), summing to 35 min.", "PBEsol+U single point (28 atoms, 36 k-points, spin-polarised): 19 s on 4 vCPUs (AMD EPYC).", "PBEsol+U single point (28 atoms, 120 k-points, spin-polarised): 12 s on 16 vCPUs (AMD EPYC).", "PBEsol+U relaxation (28 atoms, 36 k-points, spin-polarised, 6 steps): 16 s on 16 vCPUs (AMD EPYC).", "PBEsol+U single point with band energies, 3 runs (28 atoms, 120 k-points, spin-polarised): from 18 s (bands at 16 k-points) to 30 s (bands at 67 k-points) on 16 vCPUs (AMD EPYC), summing to 66 s.", "PBEsol+U DFPT permittivity and Born charges with their ground state (28 atoms, 36 k-points, further k-points of its own for the field's response, spin-polarised): 52 s on 16 vCPUs (AMD EPYC).", "phono3py and FourPhonon, phonon Boltzmann transport with three-phonon scattering and randomly sampled four-phonon processes, after a fit of force constants to given forces (14 atoms, 630 three-phonon q-points): 4.7 min on 16 vCPUs (AMD EPYC).", "Together these used 11 vCPU-hours."]}}